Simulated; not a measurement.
{"formula": "Na8OBr3Cl3", "space_group": "R-3m", "property": "orbital make-up of the electronic states", "method": {"name": "r²SCAN+rVV10, with Löwdin's projections of the states", "program": "our DFT code", "known_error": "In our tests on 61 crystals, our DFT code and VASP agreed within 0.05 eV on a centre and 1 point on a share nine times in ten, but another choice of orbitals often changes a share by 10 to 60% of itself, and typically moves a centre by 0.1 eV, or by 0.3 for an early metal's d and 0.7 for a metal's p."}, "notes": ["Our DFT code projects the states on free atoms' orbitals, made orthogonal by Löwdin's method, and our own script averages over energy, so counts and shares are approximate.", "A shell's centre is the mean energy of the middle 80% of its filled states, over all its element's atoms, and its marks are the means around their 10% and 90% points. Its count includes its share of the bonds, so a formally empty shell has one too.", "What a shell has below the lowest energy that is counted, as in the 2s bands of N, O and F, is left out, so its count can be short.", "Energies are from the valence-band top, and states are counted down to −12 eV. A shell may have gaps between its marks, so its centre is a mean and needn't be a level. Weight in a distant band can pull a mark far out, and the centre too.", "The shares of the highest filled and the lowest empty state are means over any states that are degenerate with them. Those within 0.3 eV can differ, since a flatter band nearby can outweigh that state.", "These states are calculated without spin–orbit coupling, which would split Br 4p.", "The remaining notes are on the crystal's structure and ground state.", "The gap in r²SCAN+rVV10 is typically 20 to 30% too narrow, by our tests."], "caution": "Some of these results are doubtful; see the notes after them.", "values": {"filled_shells": {"O 2p": {"electrons_per_atom": 5.5, "centre_eV": -0.14, "lower_mark_eV": -0.2, "upper_mark_eV": -0.1}, "Br 4p": {"electrons_per_atom": 5.7, "centre_eV": -2.56, "lower_mark_eV": -3.5, "upper_mark_eV": -1.8}, "Cl 3p": {"electrons_per_atom": 5.8, "centre_eV": -3.2, "lower_mark_eV": -3.8, "upper_mark_eV": -2.5}}, "shares_within_0.3_eV_of_the_valence_band_top_percent": {"O 2p": 90, "Br 4p": 2, "Cl 3p": 1, "the rest": 7}, "shares_within_0.3_eV_of_the_conduction_band_bottom_percent": {"Br 4p": 1, "Cl 3p": 1, "O 2p": 1, "the rest": 98}, "shares_of_the_highest_filled_state_percent": {"O 2p": 90, "Br 4p": 5, "the rest": 5}, "shares_of_the_lowest_empty_state_percent": {"the rest": 100}}, "structure": {"cell": {"a": 7.945, "c": 19.981}, "sites": [["Na", "6c", 0, 0, 0.2552], ["Na", "18h", 0.1358, 0.8642, 0.0645], ["O", "3a", 0, 0, 0], ["Br", "9d", 0.5, 0, 0.5], ["Cl", "9e", 0.5, 0, 0]], "relaxed_in": "r²SCAN+rVV10", "starting_structure": "a calculated one from the Alexandria database"}, "ground_state": {"method": "r²SCAN+rVV10", "program": "our DFT code", "energy_above_hull_meV_per_atom": 40, "magnetic_order": "none"}, "notes_on_the_results": {"notes": ["The rest of the states lies in shells that aren't named, such as most elements' outer s, or in no orbital, as between the atoms. At the conduction-band bottom it is so large that the named shells are a poor description. Most metals' empty p shells aren't projected on, so their neighbours' counts and shares take in part of that weight."]}, "run_times": {"this_property": ["Our DFT code, r²SCAN+rVV10 single point with density of states (15 atoms, 4×4×4 k-mesh, 9×9×9 k-mesh for the density of states): 21 s on 16 vCPUs (Intel Xeon)."]}}